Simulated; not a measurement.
{"formula": "Mg5In2", "space_group": "Ibam", "property": "barrier to an atom's migration", "of": {"atom": "Mg", "mechanism": "interstitial", "path": "the easiest that leads in all three directions"}, "method": {"name": "r²SCAN in a supercell, on paths from nudged elastic bands in the learned potential PET-MAD", "program": "The DFT code, with UPET 0.3.1 and ASE 3.30 for the paths", "known_error": ""}, "notes": ["The barrier is the least energy, above the lowest form of one isolated interstitial, at which the hops that were found join into one network in three directions. The energy to make the interstitial, its binding to other defects, and zero-point motion are left out.", "The supercell has 56 atoms and repeats every 9.6 Å, with the crystal's lattice held. The interstitial is neutral, since the crystal is a metal.", "The potential's own figures and the hops' lengths come from structures that the learned potential PET-MAD relaxed and DFT didn't. The potential was trained on r²SCAN.", "The search follows a limited number of forms and hops, and can miss a lower path.", "Fixed settings of the search for hops, unless a run says otherwise: BFGS relaxes the defect's forms to 0.015 eV/Å or for 150 steps, whichever comes first. Each hop is first relaxed halfway along, in up to 5 of the roomiest ways past the atoms in between. Only hops that may bear on a barrier, and a few more, get a band, by one of those ways. Another way gets one only if its middle lies below that band's top, so a lower way can be missed. A band starts with 5 to 9 images between its ends, and has springs of 1 eV/Å² and the improved tangent. FIRE moves it to 0.3 eV/Å or for 25 steps, and then, with its top image climbing and looser limits for the others, to 0.04 eV/Å or for 80 steps. A band that passes a resting place is split there. A top image that hasn't settled is then moved on its own, by BFGS. A hop is given up if its ends relax to other places, if over 0.12 eV/Å is left on its top image, or if an atom jumps over 2.2 Å between images. In a larger cell BFGS relaxes each form and saddle to 0.01 eV/Å or for 110 steps, with a saddle kept from moving along its unstable mode, or along its band if none is found. It counts as lost there if its fastest atom's distance to one of its 4 nearest neighbours changes by over 0.3 Å. Any band still running 120 minutes into the search is stopped, and so is any relaxation at 180 minutes.", "Fixed settings of the denser bands in PET-MAD: up to 12 hops that still have no saddle, and may decide the easiest path or the barrier that was asked for, get such bands from two starts, and keep the lower. Those have 7 to 35 images between their ends, whatever number the run has set, and springs of 5 eV/Å². FIRE moves them whole for up to 250 steps, and only then do their top images climb, by BFGS. They are given up 220 minutes into the search, and in this potential the search's other two limits on time are 180 minutes longer than usual.", "Fixed settings of DFT's correction of a hop: it takes up to 10 quasi-Newton steps, which start from the potential's force constants and move no atom over 0.2 Å. They end once the next is predicted to change the energy by under 0.02 eV, or 0.06 after the last that is allowed, and that change is added. A saddle whose first forces reach 0.15 eV/Å (rms) is also tested by a step off it, if any step is left."], "caution": "Some of these results are doubtful; see the notes after them.", "structure": {"cell": {"a": 7.311, "b": 14.091, "c": 6.216}, "sites": [["Mg", "4a", 0, 0, 0.25], ["Mg", "8g", 0, 0.2327, 0.25], ["Mg", "8j", 0.1642, 0.4115, 0], ["In", "8j", 0.2326, 0.622, 0]], "relaxed_in": "r²SCAN", "starting_structure": "a calculated one from the Materials Project"}, "values": {"barrier_in_all_three_directions_eV": 0.72, "hops_calculated_in_DFT": [{"between": "form A and form B", "atoms_move_by_Å": [4.22, 1.91, 0.96], "saddle_above_the_lowest_form_eV": 0.59}, {"between": "form A and form B", "atoms_move_by_Å": [4.1, 1.91, 0.96], "saddle_above_the_lowest_form_eV": 0.72}, {"between": "form A and form B", "atoms_move_in_step": false, "atoms_move_by_Å": [3.77, 2.67, 1.91, 0.96], "saddle_above_the_lowest_form_eV": 0.72}, {"between": "form A and form B", "atoms_move_in_step": false, "atoms_move_by_Å": [4.77, 1.91, 0.96], "saddle_above_the_lowest_form_eV": 0.72}], "neighbours_of_the_atom_that_moves_farthest": {"at_the_limiting_saddle": "3 In at 2.71 to 3.06 Å and 5 Mg at 2.83 to 3.20 Å", "nearest_other_atom_there": "Mg at 3.46 Å", "nearest_In_there_had_they_not_moved": "2.31 to 3.18 Å"}, "by_the_learned_potential_alone": {"barrier_in_all_three_directions_without_size_correction_eV": 0.68, "energies_along_the_limiting_hop_without_size_correction_eV": [0.0, 0.13, 0.2, 0.09, 0.0, 0.17, 0.44, 0.65, 0.69, 0.48, 0.53], "limiting_hop_bows_by_Å": 1.8}}, "ground_state": {"method": "r²SCAN", "program": "dft", "energy_above_hull_meV_per_atom": 0, "magnetic_order": "none"}, "notes_on_the_results": {"notes": ["As the potential relaxes it in this supercell, without DFT, the interstitial can rest in several forms. Form A is at (0.50, 0.00, 0.25), with 4 Mg at 2.83 Å and 4 In at 2.88 to 2.91 Å. Form B, which is 0.52 eV higher, is spread out, with 3 Mg atoms off their sites in place of 2, whose sites span 3.11 Å.", "The barrier isn't corrected for the strain between the defect and its periodic copies, which is often worth 0.1 eV. The potential's correction, from a cell of 224 atoms (18.8 Å), wasn't applied, since not every form and saddle could be followed into that cell. With the larger cell's energies, the potential's own barrier would go from 0.68 to 0.76 eV. No elastic band was run there, and its forms and saddles were only relaxed again, so one of them may have turned into another.", "In the potential, and before any correction for the cell's size, the limiting hop has a resting place on the way, 0.68 eV below the saddle.", "On the potential's interstitial and saddle, r²SCAN found forces of 0.06 eV/Å (rms). Relaxing them in r²SCAN moved atoms by up to 0.10 Å. That took 1 step for the interstitial and 1 step for the saddle.", "Of 24 candidate hops, the potential has a finished band for 9. The search dropped 1 of the 24 beforehand, for lying over about 5 eV halfway or for sliding to another resting place. With no correction for the cell's size, it has the limiting hop's top at 0.69 eV. The lowest hops that this calculation left to the potential are one from form A to form A, in which 2 atoms move together, by 2.31 and 2.30 Å, with its top at 0.20 eV; one from form A to form A, of 3.05 Å along c, at 0.54 eV; one from form B to form B, in which 4 atoms move together, by 1.08, 1.07, 1.01 and 0.96 Å, at 0.57 eV. Those with no finished band include one from form A to form B, in which 4 atoms move, by 2.31, 2.12, 1.01 and 0.96 Å, whose roughly relaxed middle lies at 0.36 eV (though its saddle is probably over 0.52).", "The easiest path, which crosses the crystal along c, takes 0.12 eV with a size correction, by a calculation that rests partly on structures which only the potential relaxed.", "In the supercell the potential has 0.20 eV for the saddle that limits its own easiest path, and on the same structures, with no atom moved, a second potential, PET-OMat, has 0.18 eV."]}, "run_times": {"this_property": ["The learned potential PET-MAD, relaxations and nudged elastic bands for an interstitial's hops, then single points of the smaller cell in PET-OMat (57 atoms, at least 9 paths, minima and saddles relaxed again with 225 atoms): 24 min on 16 vCPUs (AMD EPYC).", "The learned potential PET-MAD, finite-difference Hessian to precondition DFT's steps, 5 runs (57 atoms): 43 to 55 s each on 4 vCPUs (AMD EPYC), summing to 4.1 min.", "r²SCAN single point, 10 runs (57 atoms, 48 k-points): 41 to 76 s each on 16 vCPUs (AMD EPYC), summing to 10 min.", "Together these used 9.5 vCPU-hours."]}}